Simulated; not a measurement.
{"formula": "Ni5GeP", "space_group": "P4/mmm", "property": "Bader charges", "method": {"name": "r²SCAN, with Bader's analysis of the density", "program": "our DFT code", "known_error": "In our tests on over 100 crystals, our DFT code's and VASP's mean charges of an element differed by 0.01 e in the median, and by about 0.3 e at most, in perchlorates, where our DFT code's match a calculation with all the electrons."}, "notes": ["Sites are numbered by element in the order of the structure's list, and are given only where an element's atoms differ by 0.05 e or more.", "A Bader charge is not an oxidation state: in a salt it's usually smaller, and in an alloy it also counts how the atoms share the space.", "Our own script averages the atoms' charges, and gives any maximum of the density on a bond between two like atoms of a non-metal or metalloid to those atoms.", "Electrons between the atoms, as in an electride, count as an atom's unless the density has a maximum there."], "values": {"mean_charges_e": {"Ni": 0.04, "Ge": 0.15, "P": -0.35}, "charges_of_unlike_sites_e": {"Ni1": -0.04, "Ni2": 0.06}, "mean_basin_volumes_Å3": {"Ni": 10.7, "Ge": 12.8, "P": 12.5}}, "structure": {"cell": {"a": 3.587, "c": 6.126}, "sites": [["Ni", "1a", 0, 0, 0], ["Ni", "4i", 0, 0.5, 0.2864], ["Ge", "1c", 0.5, 0.5, 0], ["P", "1b", 0, 0, 0.5]], "relaxed_in": "r²SCAN", "starting_structure": "a calculated one from the Alexandria database"}, "ground_state": {"method": "r²SCAN", "program": "our DFT code", "energy_above_hull_meV_per_atom": 0, "magnetic_order": "none"}, "run_times": {"this_property": ["Our DFT code, r²SCAN single point with Bader charges (7 atoms, 1,152 k-points): 29 s on 4 vCPUs (AMD EPYC)."]}}